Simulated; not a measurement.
{"formula": "Mg3ZnO4", "space_group": "Pmmm", "property": "infrared spectrum", "method": {"name": "r²SCAN, from the harmonic vibrations at Γ and the Born charges", "program": "dft", "known_error": "In our tests of r²SCAN on 200 measured infrared and Raman lines of 41 crystals, half of the frequencies were within 1.6% and nine in ten within 7%, soft ones worst, but no intensity was compared with a measurement."}, "notes": ["By symmetry, the optical modes are 2Ag + 2B2g + 2B3g, seen in Raman spectra alone; and 5B1u + 5B2u + 5B3u, seen in infrared spectra alone.", "Only a few kinds of bond are examined in naming a mode's motion, so it may also stretch others.", "The lines are at their harmonic, transverse frequencies. Stability away from Γ wasn't calculated. Intensities are areas, averaged over directions and for a mole of the formula as it's written. A relative one has the largest as 100, and is null where symmetry forbids the line. Brackets give the direction of the field that is absorbed. Only the main shares of the kinetic energy are given.", "The remaining notes are on the crystal's structure and ground state.", "The gap in r²SCAN is typically 20 to 30% too narrow, by our tests."], "caution": "Some of these results are doubtful; see the notes after them.", "structure": {"cell": {"a": 2.988, "b": 4.219, "c": 5.968}, "sites": [["Mg", "1a", 0, 0, 0], ["Mg", "2t", 0.5, 0.5, 0.2501], ["Zn", "1c", 0, 0, 0.5], ["O", "1e", 0, 0.5, 0], ["O", "1g", 0, 0.5, 0.5], ["O", "2s", 0.5, 0, 0.2447]], "relaxed_in": "r²SCAN", "starting_structure": "a calculated one from the Alexandria database"}, "values": {"infrared_active_lines": 15, "strongest_line_cm-1": 382, "its_intensity_km_per_mol": 1276, "total_intensity_km_per_mol": 4885, "highest_polar_longitudinal_frequency_cm-1": 687, "lines": [{"frequency_cm-1": 152, "symmetry": "B3u (∥ a)", "relative_intensity": 6, "raman_active": false, "kinetic_energy": "Zn 67%, Mg 20%"}, {"frequency_cm-1": 208, "symmetry": "B2u (∥ b)", "relative_intensity": 6, "raman_active": false, "kinetic_energy": "Zn 64%, Mg 22%"}, {"frequency_cm-1": 217, "symmetry": "B1u (∥ c)", "relative_intensity": 5, "raman_active": false, "kinetic_energy": "Zn 53%, Mg 30%, O 16%"}, {"frequency_cm-1": 255, "symmetry": "B2g", "relative_intensity": null, "raman_active": true, "kinetic_energy": "Mg 88%"}, {"frequency_cm-1": 279, "symmetry": "B3u (∥ a)", "relative_intensity": 1, "raman_active": false, "kinetic_energy": "Mg 77%, O 23%"}, {"frequency_cm-1": 308, "symmetry": "B3g", "relative_intensity": null, "raman_active": true, "kinetic_energy": "Mg 87%"}, {"frequency_cm-1": 337, "symmetry": "B1u (∥ c)", "relative_intensity": 41, "raman_active": false, "kinetic_energy": "Mg 48%, O 42%", "motion": "stretches Zn–O and Mg–O"}, {"frequency_cm-1": 337, "symmetry": "B2g", "relative_intensity": null, "raman_active": true, "kinetic_energy": "O 88%", "motion": "stretches Zn–O and Mg–O"}, {"frequency_cm-1": 353, "symmetry": "B3u (∥ a)", "relative_intensity": 20, "raman_active": false, "kinetic_energy": "O 89%", "motion": "stretches Mg–O"}, {"frequency_cm-1": 364, "symmetry": "B2u (∥ b)", "relative_intensity": 95, "raman_active": false, "kinetic_energy": "O 51%, Mg 48%", "motion": "stretches Mg–O"}, {"frequency_cm-1": 382, "symmetry": "B3u (∥ a)", "relative_intensity": 100, "raman_active": false, "kinetic_energy": "O 60%, Mg 40%", "motion": "stretches Mg–O"}, {"frequency_cm-1": 390, "symmetry": "B1u (∥ c)", "relative_intensity": 80, "raman_active": false, "kinetic_energy": "Mg 57%, O 41%", "motion": "stretches Mg–O"}, {"frequency_cm-1": 402, "symmetry": "B2u (∥ b)", "relative_intensity": 25, "raman_active": false, "kinetic_energy": "Mg 89%", "motion": "stretches Mg–O"}, {"frequency_cm-1": 408, "symmetry": "Ag", "relative_intensity": null, "raman_active": true, "kinetic_energy": "Mg 74%, O 26%"}, {"frequency_cm-1": 433, "symmetry": "B1u (∥ c)", "relative_intensity": 0, "raman_active": false, "kinetic_energy": "O 82%, Mg 18%", "motion": "stretches Mg–O"}, {"frequency_cm-1": 434, "symmetry": "B3u (∥ a)", "relative_intensity": 0, "raman_active": false, "kinetic_energy": "O 84%, Mg 15%", "motion": "stretches Mg–O"}, {"frequency_cm-1": 443, "symmetry": "B3g", "relative_intensity": null, "raman_active": true, "kinetic_energy": "O 87%", "motion": "stretches Mg–O"}, {"frequency_cm-1": 445, "symmetry": "B2u (∥ b)", "relative_intensity": 1, "raman_active": false, "kinetic_energy": "O 94%"}, {"frequency_cm-1": 536, "symmetry": "B2u (∥ b)", "relative_intensity": 0, "raman_active": false, "kinetic_energy": "O 100%"}, {"frequency_cm-1": 556, "symmetry": "B1u (∥ c)", "relative_intensity": 3, "raman_active": false, "kinetic_energy": "O 86%", "motion": "stretches Mg–O"}, {"frequency_cm-1": 585, "symmetry": "Ag", "relative_intensity": null, "raman_active": true, "kinetic_energy": "O 74%, Mg 26%"}]}, "ground_state": {"method": "r²SCAN", "program": "dft", "energy_above_hull_meV_per_atom": 23, "magnetic_order": "none"}, "notes_on_the_results": {"notes": ["The second strongest line, at 364 cm⁻¹, is 95% as strong as the strongest, so a small error could make them change places.", "The Born charges, as means over directions and each element's atoms, are 2.02 for Mg, 2.25 for Zn and −2.08 for O."]}, "run_times": {"this_property": ["r²SCAN DFPT Γ-point phonons, permittivity and Born charges with their ground state (8 atoms, 120 k-points, further k-points of its own for the field's response): 13 s on 16 vCPUs (AMD EPYC)."]}}